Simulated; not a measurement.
{"formula": "Li3P", "space_group": "P6_3/mmc", "property": "point defect", "of": {"defect": "interstitial Li"}, "method": {"name": "r²SCAN supercell at one k-point, searched from several starting structures in PBEsol, corrected for its size, and set against HSE06's band edges", "program": "VASP 6.6.1, with our DFT code for the band edges and the permittivity, and pydefect 0.10.1 for the correction"}, "notes": ["Charges from +1 to −1 were calculated, in a supercell of 64 atoms whose images lie 10.5 Å apart. There, at one mean-value k-point, away from Γ, VASP relaxed nine defect structures with PBEsol, and then, with r²SCAN, the best at each charge that the defect held. A relaxation stops, often at its first step in the second functional, once it is predicted to gain under 4 meV more in the first or 8 meV in the second, and that gain is counted. One that runs out of steps may have up to 50 meV left. The size correction (after Kumagai and Oba) uses a static permittivity of 10.9 to 11.0 by axis.", "Aligned by the mean electrostatic potential, HSE06's valence-band top lies 0.32 eV below r²SCAN's, and its conduction-band bottom 0.13 eV below r²SCAN's, whose gap is 1.11 eV with the supercell's settings. Unless it is said below, a deep level stays put while those edges move, so its depth changes by that edge's shift.", "Only its likeliest places were calculated, so a lower one may have been missed. Only the nearest neighbours are listed, so longer bonds may be left out."], "caution": "The crystal's structure or ground state is in some doubt; see the notes after the results.", "values": {"host_band_gap_eV": 1.3, "stable_charges": [1, 0], "transition_levels": [{"charges": "+1/0", "above_valence_band_eV": 1.27, "below_conduction_band_eV": 0.04, "kind": "shallow donor"}], "formation_energy_with_fermi_level_at_valence_band_top_eV": {"+1": -0.87, "0": 0.4}, "formation_energy_with_fermi_level_in_mid_gap_eV": -0.22, "growth_for_these_energies": {"favours_the_defect": "most", "chemical_potentials_from_elements_at_0_K_eV": {"Li": 0.0}, "in_equilibrium_with": ["elemental Li"]}, "opposite_growth": {"chemical_potentials_from_elements_at_0_K_eV": {"Li": -0.98}, "in_equilibrium_with": ["solid LiP from the Materials Project"], "adds_to_formation_energy_eV": 0.98}}, "structure": {"cell": {"a": 4.229, "c": 7.557}, "sites": [["Li", "2b", 0, 0, 0.25], ["Li", "4f", "1/3", "2/3", 0.5843], ["P", "2c", "1/3", "2/3", 0.25]], "relaxed_in": "r²SCAN", "starting_structure": "a measured one from the Crystallography Open Database"}, "ground_state": {"method": "r²SCAN", "program": "our DFT code", "energy_above_hull_meV_per_atom": 0, "magnetic_order": "none"}, "notes_on_the_results": {"notes": ["The level (+1/0) is shallow: no deeper state of its electron was found by a search that began in PBEsol, and a hydrogen-like model with a calculated band mass of 0.32 free-electron masses binds it by roughly 0.036 eV.", "At a charge of +1, it has 8 Li at 2.35 to 2.82 Å and 3 P at 2.64 to 2.66 Å, and one Li atom has moved 1.1 Å away from it.", "With the Fermi level less than 0.87 eV above the valence-band top its energy is below zero, so it would form until it had pushed the Fermi level back.", "The remaining notes are on the crystal's structure and ground state.", "Learned potentials relaxed some other structures of this formula and put them higher, and DFT didn't calculate them, so one may still be lower.", "At its size, the gap in r²SCAN is typically 20 to 40% too narrow, by our tests, and can be under half the real one."], "on_the_method": {"known_error": "This sort of defect wasn't checked systematically, but donors' levels deeper than 0.1 eV were 0.4 eV from measured ones on average, and anion vacancies' 0.6 eV; formation energies were 0.5 eV off for Schottky and Frenkel pairs, nearly all in halides, and a like calculation of neutral oxygen vacancies was 0.8 eV off."}}, "run_times": {"this_property": ["Our DFT code, r²SCAN single point (8 atoms, 108 k-points): 4 s on 4 vCPUs (Intel Xeon).", "Our DFT code, HSE06 single point with band energies (8 atoms, 196 k-points, bands at 2 k-points): 25 s on 16 vCPUs (Intel Xeon).", "Our DFT code, r²SCAN single point with band energies (8 atoms, 196 k-points, bands at 4 k-points): 6 s on 4 vCPUs (Intel Xeon).", "Our DFT code, r²SCAN DFPT Γ-point phonons, permittivity and Born charges with their ground state (8 atoms, 196 k-points, further k-points of its own for the field's response): 17 s on 16 vCPUs (Intel Xeon).", "pydefect, finite-size charge corrections, 8 runs: 2 to 3 s each on 4 vCPUs (AMD EPYC), summing to 20 s.", "Its runs, timed or not, include those on the perfect crystal, and any on an element, but not those behind its hull of competing phases."]}}